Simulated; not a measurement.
{"formula": "Ta5Al3B", "space_group": "P6_3/mcm", "property": "orbital make-up of the electronic states", "method": {"name": "r²SCAN, with Löwdin's projections of the states", "program": "our DFT code", "known_error": "In our tests on 61 crystals, our DFT code and VASP agreed within 0.05 eV on a centre and 1 point on a share nine times in ten, but another choice of orbitals often changes a share by 10 to 60% of itself, and typically moves a centre by 0.1 eV, or by 0.3 for an early metal's d and 0.7 for a metal's p."}, "notes": ["Our DFT code projects the states on free atoms' orbitals, made orthogonal by Löwdin's method, and our own script averages over energy, so counts and shares are approximate.", "A shell's centre is the mean energy of the middle 80% of its filled states, over all its element's atoms, and its marks are the means around their 10% and 90% points. Its count includes its share of the bonds, so a formally empty shell has one too.", "Energies are from the Fermi level, and states are counted down to −17 eV. A shell may have gaps between its marks, so its centre is a mean and needn't be a level. Weight in a distant band can pull a mark far out, and the centre too.", "Densities of states are of both spins, and are converged to about 5%, except beside narrow peaks and in dips. Those at the Fermi level are averaged over about 0.1 eV, so beside a steep edge they take in its tail.", "The rest of the states lies in shells that aren't named, such as most elements' outer s, or in no orbital, as between the atoms. Most metals' empty p shells aren't projected on, so their neighbours' counts and shares take in part of that weight.", "These states are calculated without spin–orbit coupling, which would split Ta 5d."], "values": {"filled_shells": {"Ta 5d": {"electrons_per_atom": 4.0, "centre_eV": -2.35, "lower_mark_eV": -5.5, "upper_mark_eV": -0.6}, "Al 3p": {"electrons_per_atom": 2.3, "centre_eV": -2.84, "lower_mark_eV": -6.4, "upper_mark_eV": -0.8}, "B 2p": {"electrons_per_atom": 2.5, "centre_eV": -3.58, "lower_mark_eV": -6.7, "upper_mark_eV": -1.7}}, "states_at_the_fermi_level_per_eV_per_atom": 0.24, "mean_states_per_eV_per_atom_in_ranges_from_the_fermi_level": {"−1.5 to 0 eV": 0.62, "−0.3 to 0 eV": 0.34, "0 to 0.3 eV": 0.31, "0 to 1.5 eV": 0.39}, "shares_at_the_fermi_level_percent": {"Ta 5d": 82, "Al 3p": 10, "B 2p": 4, "the rest": 5}, "states_at_the_fermi_level_per_eV_per_atom_of_its_element": {"Ta 5d": 0.35, "Al 3p": 0.068, "B 2p": 0.083}}, "structure": {"cell": {"a": 7.817, "c": 5.302}, "sites": [["Ta", "4d", "1/3", "2/3", 0], ["Ta", "6g", 0.2414, 0, 0.25], ["Al", "6g", 0.596, 0, 0.25], ["B", "2b", 0, 0, 0]], "relaxed_in": "r²SCAN", "starting_structure": "a calculated one from the Open Quantum Materials Database"}, "ground_state": {"method": "r²SCAN", "program": "our DFT code", "energy_above_hull_meV_per_atom": 0, "magnetic_order": "none"}, "notes_on_the_results": {"notes": ["Within 1.5 eV of the Fermi level the density of states, per eV and atom and averaged over about 0.1 eV, is highest (0.79) at −0.40 eV. Within 1.5 eV of the Fermi level it is lowest (0.23) at −0.05 eV."]}, "run_times": {"this_property": ["Our DFT code, r²SCAN single point with density of states (18 atoms, 252 k-points, 1,300-point k-mesh for the density of states): 22 s on 16 vCPUs (AMD EPYC)."]}}